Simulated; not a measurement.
{"formula": "PtB", "space_group": "P-1", "property": "orbital make-up of the electronic states", "method": {"name": "r²SCAN, with Löwdin's projections of the states", "program": "our DFT code", "known_error": "In our tests on 61 crystals, our DFT code and VASP agreed within 0.05 eV on a centre and 1 point on a share nine times in ten, but another choice of orbitals often changes a share by 10 to 60% of itself, and typically moves a centre by 0.1 eV, or by 0.3 for an early metal's d and 0.7 for a metal's p."}, "notes": ["Our DFT code projects the states on free atoms' orbitals, made orthogonal by Löwdin's method, and our own script averages over energy, so counts and shares are approximate.", "A shell's centre is the mean energy of the middle 80% of its filled states, over all its element's atoms, and its marks are the means around their 10% and 90% points. Its count includes its share of the bonds, so a formally empty shell has one too.", "Energies are from the Fermi level, and states are counted down to −12 eV, or −17 for B 2p. A shell may have gaps between its marks, so its centre is a mean and needn't be a level. Weight in a distant band can pull a mark far out, and the centre too.", "Densities of states are of both spins, and are converged to about 5%, except beside narrow peaks and in dips. Those at the Fermi level are averaged over about 0.1 eV, so beside a steep edge they take in its tail.", "The rest of the states lies in shells that aren't named, such as most elements' outer s, or in no orbital, as between the atoms. Most metals' empty p shells aren't projected on, so their neighbours' counts and shares take in part of that weight.", "These states are calculated without spin–orbit coupling, which would split Pt 5d."], "caution": "The crystal's structure or ground state is in some doubt; see the notes after the results.", "structure": {"cell": {"a": 3.36, "b": 3.521, "c": 4.315, "alpha": 91.05, "beta": 105.99, "gamma": 105.72}, "sites": [["Pt", "2i", 0.1881, 0.217, 0.2902], ["B", "2i", 0.2428, 0.4025, 0.8163]], "relaxed_in": "r²SCAN", "starting_structure": "a calculated one from the Alexandria database"}, "values": {"filled_shells": {"Pt 5d": {"electrons_per_atom": 8.7, "centre_eV": -4.66, "lower_mark_eV": -7.7, "upper_mark_eV": -2.3}, "B 2p": {"electrons_per_atom": 2.4, "centre_eV": -5.29, "lower_mark_eV": -9.2, "upper_mark_eV": -1.4}}, "states_at_the_fermi_level_per_eV_per_atom": 0.2, "mean_states_per_eV_per_atom_in_ranges_from_the_fermi_level": {"−1.5 to 0 eV": 0.21, "−0.3 to 0 eV": 0.16, "0 to 0.3 eV": 0.22, "0 to 1.5 eV": 0.21}, "shares_at_the_fermi_level_percent": {"B 2p": 43, "Pt 5d": 42, "the rest": 15}, "states_at_the_fermi_level_per_eV_per_atom_of_its_element": {"Pt 5d": 0.17, "B 2p": 0.17}}, "ground_state": {"method": "r²SCAN", "program": "our DFT code", "energy_above_hull_meV_per_atom": 62, "magnetic_order": "none"}, "notes_on_the_results": {"notes": ["Within 1.5 eV of the Fermi level the density of states, per eV and atom and averaged over about 0.1 eV, is highest (0.35) at the lower end of that range. Within 1.5 eV of the Fermi level it is lowest (0.14) at −0.30 eV.", "The remaining notes are on the crystal's structure and ground state.", "Another structure of this formula, one from OQMD in space group P-3m1, lies 53 meV per atom below the crystal."]}, "run_times": {"this_property": ["Our DFT code, r²SCAN single point with density of states (4 atoms, 1,089 k-points, 6,384-point k-mesh for the density of states): 13 s on 16 vCPUs (AMD EPYC)."]}}